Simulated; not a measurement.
{"formula": "ScBO3", "space_group": "R-3c", "property": "surface energy and band edges", "of": {"face": "(0 1 -1 2)", "termination": "half a plane of BO, with O at 1.05 Å beneath it as cut"}, "method": {"name": "r²SCAN on a slab, with HSE06 for the band edges that are marked so", "program": "dft", "known_error": "In our tests on ten faces, ionisation energies were on average 0.4 eV off in HSE06 and 0.8 in r²SCAN, and up to 1.1 and 1.7 too low (MgO), and seven faces' affinities 0.3 and 0.4 eV off on average, and up to 0.9 and 1.2; the surface energy is untested."}, "notes": ["The band edges are the crystal's own, and leave out the face's states in the gap.", "The cut leaves half of one plane on each side, and a face that ends in a whole plane can have very different values.", "The cut breaks 7.2 B–O (1.38 Å) and 7.2 Sc–O (2.13 Å) bonds per nm², for the two new faces together.", "The slab is bare and stoichiometric. A learned potential (PET-OMat) chose its cut and starting positions, from which r²SCAN relaxed it, with its middle held. A reconstruction may have been missed.", "The remaining notes are on the crystal's structure and ground state.", "The gap in r²SCAN is typically 20 to 30% too narrow, by our tests."], "values": {"surface_energy_J_per_m2": 1.13, "ionisation_energy_eV": 8.34, "electron_affinity_eV": 3.54, "ionisation_energy_hse06_eV": 9.24, "electron_affinity_hse06_eV": 2.95, "gap_at_face_eV": 4.34, "filled_surface_states_above_valence_top_eV": 0.46, "tensile_surface_stress_averaged_over_directions_N_per_m": 1.0, "outer_atoms_move_out_from_slab_middle_A": {"B": -0.62, "O": -0.25}}, "structure": {"cell": {"a": 4.763, "c": 15.302}, "sites": [["Sc", "6b", 0, 0, 0], ["B", "6a", 0, 0, 0.25], ["O", "18e", 0.2893, 0, 0.25]], "relaxed_in": "r²SCAN", "starting_structure": "a measured one from the Crystallography Open Database", "slab": {"atoms": 50, "thickness_A": 18.2, "surface_cell": {"a": 4.76, "b": 5.79, "gamma": 90.0}}}, "ground_state": {"method": "r²SCAN", "program": "dft", "energy_above_hull_meV_per_atom": 0, "magnetic_order": "none"}, "notes_on_the_results": {"notes": ["Relaxing forms new B–O bonds of 1.41 Å in place of severed ones.", "Another cut of this face gives 1.13 J/m²."]}, "run_times": {"this_property": ["The learned potential PET-OMat, first guess at the structure, which DFT may not use (10 atoms): 10 s on 4 vCPUs (AMD EPYC).", "The learned potential PET-OMat, screening and relaxations of candidate slabs, 3 runs (at most 128 atoms): from 1.9 min (1 face) to 11 min (13 faces) on 16 vCPUs (AMD EPYC), summing to 18 min.", "r²SCAN relaxation in a fixed cell, 8 runs (cell with vacuum): from 12 s (30 atoms, 12 k-points, 6 steps) to 2.5 min (180 atoms, 4 k-points, 8 steps) on 16 vCPUs (AMD EPYC), summing to 5.3 min.", "r²SCAN single point, 9 runs (cell with vacuum): from 11 s (30 atoms, 20 k-points) to 84 s (180 atoms, 6 k-points) on 16 vCPUs (AMD EPYC), summing to 3.9 min.", "r²SCAN single point, 6 runs: from 6 s (10 atoms, 135 k-points) to 19 s (20 atoms, 78 k-points) on 4 vCPUs (AMD EPYC), summing to 73 s.", "r²SCAN single point with band energies, 4 runs (cell with vacuum): from 29 s (60 atoms, 15 k-points, bands at 22 k-points) to 2.5 min (180 atoms, 6 k-points, bands at 14 k-points) on 16 vCPUs (AMD EPYC), summing to 4.1 min.", "r²SCAN single point with band energies, 2 runs (10 atoms, bands at 1 k-point): 4 s (108 k-points) and 5 s (4×4×4 k-mesh) on 4 vCPUs (AMD EPYC).", "HSE06 single point with band energies (10 atoms, 4×4×4 k-mesh, bands at 1 k-point): 9 s on 16 vCPUs (AMD EPYC).", "HSE06 single point, 3 runs (cell with vacuum): from 2.8 min to 5.5 min (both of those: 30 atoms, 9 k-points) on 16 vCPUs (AMD EPYC), summing to 12 min.", "HSE06 single point (120 atoms, 4 k-points, cell with vacuum): 2.5 h on 32 vCPUs (AMD EPYC).", "Together these used 91 vCPU-hours.", "These runs were for 4 cuts of its faces together."]}}